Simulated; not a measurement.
{"formula": "Sm3Au3Bi4", "space_group": "I-43d", "property": "point defect", "of": {"defect": "Sn on Bi's site"}, "method": {"name": "HSE06 supercell at one k-point, with the atoms held where r²SCAN+rVV10 left them after a search in PBEsol, and corrected for its size", "program": "VASP 6.6.1, with our DFT code for the band gap and the permittivities, our DFT code for the step to the valence-band top, and pydefect 0.10.1 for the correction", "known_error": "Only two deep acceptors' levels were checked, which were 0.06 and 0.13 eV deeper than measured. Any check of this hybrid's levels against measurement, here or in the notes, used r²SCAN's step from the supercell's highest filled level to the valence-band top. None was repeated with the hybrid's own step, which is used here. That step is calculated in our DFT code, and is taken to be the same in VASP."}, "notes": ["Charges from +1 to −1 were calculated, in a supercell of 60 atoms whose images lie 10.1 Å apart. There, at one mean-value k-point, away from Γ, VASP relaxed eight defect structures with PBEsol, and then, with r²SCAN+rVV10, the best at each charge that the defect held. A relaxation stops, often at its first step in the second functional, once it is predicted to gain under 4 meV more in the first or 8 meV in the second, and that gain is counted. One that runs out of steps may have up to 50 meV left. The size correction (after Kumagai and Oba) uses a static permittivity of 36.", "Only the nearest neighbours are listed, so longer bonds may be left out.", "The remaining notes are on the crystal's structure and ground state.", "Sm is calculated as trivalent, with its 4f electrons held in the core, so their moment and levels are left out. Its PAW file is pslibrary's, regenerated with an added f projector that was set by agreement with VASP.", "Sm's empty 4f level may really lie below the conduction band, and narrow the gap.", "Without spin–orbit coupling, the gap in r²SCAN+rVV10 of a compound of Pb, Bi or Po can be far wider than the real one, as it is in PbTe and Bi₂Te₃."], "caution": "Some of these results are doubtful; see the notes after them.", "structure": {"cell": {"a": 10.136}, "sites": [["Sm", "12a", 0.375, 0, 0.25], ["Au", "12b", 0.875, 0, 0.25], ["Bi", "16c", 0.0896, 0.0896, 0.0896]], "relaxed_in": "r²SCAN+rVV10", "starting_structure": "a calculated one from the Materials Project"}, "values": {"host_band_gap_eV": 0.77, "stable_charges": [0, -1], "transition_levels": [{"charges": "0/-1", "above_valence_band_eV": null, "below_conduction_band_eV": null}]}, "ground_state": {"method": "r²SCAN+rVV10", "program": "our DFT code", "energy_above_hull_meV_per_atom": 0, "magnetic_order_without_4f_moments": "none"}, "notes_on_the_results": {"notes": ["VASP then ran HSE06 on two of the defect's structures and on the perfect cell, with the atoms held. Those are the states that were stable in r²SCAN or might become so, and the hybrid hasn't tested any other charge. The valence-band top is the perfect cell's highest level, moved by HSE06's own step from its k-point to the true top, and the gap of 0.8 eV is HSE06's by our DFT code. Spin–orbit coupling is left out, and may narrow that gap by up to about 1 eV. The 4f electrons of Sm are held in the core, so any band edge, level or trapping that they would bring is left out. The step from the perfect cell's highest filled level to the valence-band top is 0.17 eV, by two HSE06 runs in our DFT code on r²SCAN+rVV10's structures: the perfect supercell at its one k-point, and the crystal's own cell on a k-mesh. Having only one k-point shifts that level, usually downwards through the exact exchange, and counting the step from it cancels that error.", "A carrier is widely spread in the hybrid. In so small a cell its exchange with itself and the size correction then make its level too deep, so that isn't settled. In our tests such acceptors came out 0.15 to 0.35 eV deeper than measured.", "As the Fermi level rises through the gap, the defect's charge goes from 0 to −1. (0/−1) isn't settled, and came out 0.13 eV above the valence-band top and 0.64 eV below the conduction-band bottom. No positive state was found to be stable in the gap.", "Counting from the valence-band top, the study from r²SCAN+rVV10's energies, in the same gap, has (0/−1) at 0.08 eV.", "At a charge of −1, it has 3 Au at 2.77 Å and 6 Sm at 3.33 to 3.57 Å, where Bi had 3 Au at 2.86 Å and 6 Sm at 3.44 to 3.58 Å. At a charge of 0, with one unpaired electron, it has 3 Au at 2.76 Å and 6 Sm at 3.42 to 3.54 Å, where Bi had 3 Au at 2.86 Å and 6 Sm at 3.44 to 3.58 Å.", "At a charge of 0 a carrier has a wide orbital, which in so small a cell gains up to 0.08 eV too much by exchange with itself, so it may be bound that much less.", "The remaining notes are on the crystal's structure and ground state.", "A further run in VASP shows that spin–orbit coupling may open, close or invert a gap in the ground state."]}, "run_times": {"this_property": ["Our DFT code, r²SCAN single point, 2 runs (20 atoms): 16 s (3×3×3 k-mesh) and 39 s (5×5×5 k-mesh) on 4 vCPUs (Intel Xeon).", "Our DFT code, r²SCAN single point with band energies, 2 runs (20 atoms, 4×4×4 k-mesh): 16 s (bands at 20 k-points) and 30 s (bands at 19 k-points) on 16 vCPUs (Intel Xeon).", "Our DFT code, r²SCAN single point with band energies (20 atoms, 32 k-points, bands at 4 k-points): 34 s on 4 vCPUs (Intel Xeon).", "Our DFT code, HSE06 single point with band energies (20 atoms, 3×3×3 k-mesh, bands at 1 k-point): 1.7 min on 16 vCPUs (AMD EPYC).", "Our DFT code, r²SCAN DFPT Γ-point phonons, permittivity and Born charges with their ground state (20 atoms, 5×5×5 k-mesh, 10×10×10 k-mesh for the field's response in a reduced basis): 19 min on 32 vCPUs (Intel Xeon).", "pydefect, finite-size charge corrections, 9 runs: 2 to 3 s each on 4 vCPUs (AMD EPYC), summing to 25 s.", "Our DFT code, HSE06 single point of the perfect supercell for the step to the valence-band top (60 atoms, 1 k-point): 29 s on 16 vCPUs (Intel Xeon).", "Our DFT code, HSE06 single point with band edges for the step to the valence-band top (20 atoms, 64 k-points): 1.8 min on 16 vCPUs (Intel Xeon).", "Its runs, timed or not, include those on the perfect crystal, and the semilocal search for the defect's structures."]}}